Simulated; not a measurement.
{"formula": "SrZrO3", "space_group": "Cmcm", "property": "Seebeck coefficient against doping and temperature", "of": {"carriers": "holes"}, "method": {"name": "Boltzmann equation at a constant relaxation time, on HSE06's bands with spin–orbit coupling, as our own script fitted them to its levels and r²SCAN's", "program": "The DFT code and BoltzTraP2 26.3.1", "known_error": "In our only tests with gaps over 1 eV in r²SCAN, on three oxides and TiCoSb, whose gaps reach 2.2 eV, it fell short of all 14 measured coefficients, typically by a third. Our checks add no k-points between the lines that a note describes, so a value can occasionally be off by several times what they show, above all where many bands cross near an edge, as in a supercell."}, "notes": ["Each mass is that of one parabolic band with as many holes and the same conductivity or Seebeck coefficient.", "The values without an axis are for grains of all orientations side by side.", "While one sign of carrier conducts, the coefficient depends on how the relaxation time changes with energy, and not on its length. The second set of values has scattering in proportion to the density of states, which in doped crystals missed measurements by more, nearly always falling short, and sometimes had the wrong sign.", "Doping only moves the Fermi level in the static crystal's bands, which is crude at 10²¹ per cm³. Phonon drag and polarons are left out, and whether the crystal can be so doped or so heated isn't calculated.", "The remaining notes are on the crystal's structure and ground state.", "A real form can lie above another if it is made at high pressure or temperature. DFT can also misrank two forms, as r²SCAN puts rutile above anatase, and hcp Co above bcc.", "The gap in r²SCAN is typically 20 to 30% too narrow, by our tests."], "caution": "Some of these results are doubtful; see the notes after them.", "values": {"net_doping_per_cm3": [1e+18, 1e+19, 1e+20, 1e+21], "seebeck_coefficient_microvolt_per_K": {"300 K": [672, 474, 279, 120], "600 K": [789, 591, 394, 212], "900 K": [855, 657, 459, 268]}, "seebeck_coefficient_with_scattering_by_density_of_states_microvolt_per_K": {"300 K": [615, 417, 222, 51], "600 K": [706, 508, 311, 127], "900 K": [773, 574, 377, 188]}, "seebeck_coefficient_by_axis_microvolt_per_K": {"a": {"300 K": [null, null, null, null], "600 K": [null, null, null, null], "900 K": [938, 740, 541, 341]}, "b": {"300 K": [678, 480, 285, 118], "600 K": [778, 580, 383, 197], "900 K": [836, 638, 440, 247]}, "c": {"300 K": [660, 462, 267, 103], "600 K": [771, 572, 376, 196], "900 K": [840, 642, 444, 254]}}, "conductivity_over_relaxation_time_1e18_per_ohm_m_s": {"300 K": [0.013, 0.13, 1.3, 11], "600 K": [0.0099, 0.099, 0.98, 9.0], "900 K": [0.0081, 0.081, 0.8, 7.7]}, "conductivity_over_relaxation_time_by_axis_1e18_per_ohm_m_s": {"a": {"300 K": [null, null, null, null], "600 K": [null, null, null, null], "900 K": [0.0043, 0.043, 0.43, 4.5]}, "b": {"300 K": [0.018, 0.18, 1.8, 16], "600 K": [0.014, 0.14, 1.4, 13], "900 K": [0.011, 0.11, 1.0, 9.8]}, "c": {"300 K": [0.019, 0.19, 1.8, 14], "600 K": [0.013, 0.12, 1.2, 11], "900 K": [0.0094, 0.094, 0.93, 8.7]}}, "fermi_level_below_the_valence_band_top_eV": {"300 K": [-0.14, -0.08, -0.02, 0.07], "600 K": [-0.34, -0.22, -0.1, 0.03], "900 K": [-0.58, -0.4, -0.22, -0.03]}, "conductivity_mass_in_electron_masses": {"300 K": [2.2, 2.2, 2.2, 2.6], "600 K": [2.8, 2.8, 2.9, 3.1], "900 K": [3.5, 3.5, 3.5, 3.7]}, "seebeck_mass_in_electron_masses": {"300 K": [4.0, 4.0, 4.0, 4.5], "600 K": [4.9, 4.9, 5.0, 5.3], "900 K": [5.5, 5.5, 5.5, 5.7]}, "highest_power_factor_over_relaxation_time_1e10_W_per_m_K2_s": {"300 K": 16, "600 K": 41, "900 K": 55}, "doping_at_that_power_factor_per_cm3": {"300 K": 1e+21, "600 K": 1e+21, "900 K": 1e+21}, "seebeck_coefficient_at_that_power_factor_microvolt_per_K": {"300 K": 120, "600 K": 212, "900 K": 268}, "gap_of_these_bands_eV": 5.08}, "structure": {"cell": {"a": 8.176, "b": 8.267, "c": 8.24}, "sites": [["Sr", "4c", 0, 0.0063, 0.25], ["Sr", "4c", 0, 0.5116, 0.25], ["Zr", "8d", 0.25, 0.25, 0], ["O", "8e", 0.2088, 0, 0], ["O", "8f", 0, 0.2882, 0.0443], ["O", "8g", 0.2036, 0.7453, 0.25]], "relaxed_in": "r²SCAN", "starting_structure": "a calculated one from the Materials Project"}, "ground_state": {"method": "r²SCAN", "program": "dft", "energy_above_hull_meV_per_atom": 7, "magnetic_order": "none"}, "notes_on_the_results": {"notes": ["The bands are r²SCAN's, corrected by a fit to HSE06's own levels at 37 k-points. Near the edges the fit misses a point that is left out of it by about 4 meV, on average.", "The bands have a gap of 5.08 eV, against a gap of 4.09 eV in r²SCAN with spin–orbit coupling.", "Within 0.3 eV of their top, the valence bands have maxima at Γ (one valley), at a point near k = (0.04, 0.15, 0) (one valley, 0.11 eV lower), at a point near k = (0.83, 0, 0.13) (one valley, 0.12 eV lower), at Γ (one valley, shared by 2 bands, 0.19 eV lower) and further off at other points. Here k is in the reciprocal axes of the conventional cell. Valleys with a barrier of under 15 meV between them count as one. Where two bands cross, the interpolation can make the crossing look like a valley.", "The sums count the calculated bands' states within 1.2 eV of the band edges, with BoltzTraP2's limit on the Fermi function's argument (fd._FD_XMAX) set to 60. For the second set, our script finds the mean squared velocity at each energy in bins of 0.005 meV, on up to eight randomly shifted k-meshes.", "BoltzTraP2 interpolated the bands from 542 k-points that symmetry leaves distinct, and misses further points near the edges by about 1 meV. The crystal's lattice planes lie up to 8.2 Å apart, so each k-point near a band edge was put on a line of 12 across the zone, at right angles to those planes. As a check, the sums were repeated with lines of half as many, and with a Fourier series that is smoother from one line to the next, each time with other random shifts. That changes the given tables of Seebeck coefficients and conductivities by 5% or less, with a coefficient's size taken as at least 86 μV/K and at most 500. Any that it changes by over 5%, or doesn't give, is null, as is an axis's coefficient wherever its conductivity is. So is any mass or power factor that rests on one, or itself changes by over 10%, or whose best doping isn't settled.", "The highest power factor is sought among the dopings of 10¹⁷ to 10²¹ per cm³ that give the coefficient the carriers' own sign, and leave the Fermi level within 0.5 eV of the gap. At 300, 600 and 900 K it is still rising at one of those limits.", "The remaining notes are on the crystal's structure and ground state.", "The crystal lies 7 meV per atom above another structure of this formula, a measured one (COD 1528398) in space group Pnma."]}, "run_times": {"this_property": ["r²SCAN+SOC single point with band energies, 9 runs (20 atoms, 32 k-points): from 16 s (bands at 7 k-points) to 2.8 min (bands at 90 k-points) on 16 vCPUs, summing to 7.8 min.", "Gaussian-process model of a hybrid's correction to the bands, 3 runs: 1 to 2 s each on 4 vCPUs (AMD EPYC), summing to 5 s.", "HSE06+SOC single point with band energies, 3 runs (20 atoms, 16 k-points, light settings): from 1.9 min (bands at 12 k-points) to 2.6 min (bands at 9 k-points) on 16 vCPUs (AMD EPYC), summing to 7.0 min.", "BoltzTraP2, band interpolation and Boltzmann transport, 3 runs (20 atoms, 20 bands): from 35 s (542 irreducible k-points) to 37 s (384 irreducible k-points) on 4 vCPUs (AMD EPYC), summing to 1.8 min.", "BoltzTraP2, band interpolation and search for valleys (20 atoms, 20 bands, 186 irreducible k-points): 3 s on 4 vCPUs (AMD EPYC).", "Together these used 4.1 vCPU-hours."]}}